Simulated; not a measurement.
{"material": "anatase TiO₂ with 1 In for Ti and 1 interstitial Li in 8 formula units, in the lowest arrangement found, stress-free", "wanted": "its permittivity, soft modes and gap, as a capacitor's dielectric", "series": ["anatase TiO₂ with 1 M for Ti and 1 interstitial Li in 8 formula units, in the lowest arrangement found, stress-free: M changes", "anatase TiO₂ with 1 In for Ti in 8 formula units, made neutral, in the lowest arrangement found, stress-free: what makes it neutral changes", "anatase TiO₂ with n times 1 In for Ti and 1 interstitial Li, in the lowest arrangement found, stress-free: the share changes"], "method": "Plane-wave PAW DFT in VASP 6.6.1 (a patched build, r10), at 0 K and without spin, in a neutral periodic cell, Ti₇InLiO₁₆. It has a cutoff of 600 eV, mostly the GW potentials, a correction for Pulay stress, and 8 k-points, moved a quarter of a step off Γ. The learned potential PET-MAD relaxed all 4 distinct arrangements of the added and missing atoms. It then searched for distortions from 37 shaken starts, and PBEsol relaxed its lowest 3 minima and went on from the lowest. Each functional relaxed the atoms and the lattice itself, and went on downhill wherever a vibration at Γ was unstable, alone or with a strain, whose stiffness was taken from the learned potential. So only distortions with this cell's period were tried. Force constants are by central differences: along all 72 directions in PBEsol, and along the soft and polar ones (16 in r²SCAN+rVV10 and 19 in the LDA) in the others, with PBEsol's between the rest. Optical permittivities and Born charges are by perturbation theory, which VASP doesn't have for meta-GGAs. So each permittivity that is labelled r²SCAN+rVV10 has that functional's structure and forces, but PBEsol's optical part and Born charges on that structure. For fields of 1 MV/cm, the atoms are relaxed at fixed strain under the field's forces on their zero-field Born charges, with the symmetry that the field leaves. Gaps are on a finer mesh through Γ. A hybrid's is for the r²SCAN+rVV10 structure, as PBEsol's gap there plus the hybrid's change from it on a coarse mesh. The dielectric-dependent hybrid is PBE0 with its share of exact exchange set to 1 over PBEsol's mean optical permittivity there.", "definitions": "Permittivities are relative and at fixed strain, for one domain with classical ions at 0 K, and have no part from moving walls, hopping defects or carriers. a, b and c are the conventional axes of the ideal anatase structure, as this cell deforms them. Where it shears them, values along a, b and c are along the three perpendicular directions that lie nearest to them. A mean is a third of the trace. A numerical range is for every force constant being 0.1 eV/Å² stiffer or softer, and a permittivity is given as over a value where a direction that carries a dipole is too flat to resolve. The permittivity between two fields is the change in electric displacement over the change in field, each applied to the relaxed cell. An axis's soft mode is the lowest transverse vibration that gives at least a tenth of the ions' permittivity along it, or else the one that gives most. Where several give about a tenth, a slight change in the forces can change which that is. A negative frequency is an imaginary one. A polar distortion is one that allows a polarisation which the ions on their ideal sites wouldn't, and may be only a dopant's off-centring. Shifts are from the nearest ideal sites, less the anions' mean shift. Their polarisation has no part from the electrons, and includes that of the atoms that move around a dopant or vacancy, which isn't ferroelectricity. Space groups hold within 0.012 Å, and coordinations are Hoppe's effective ones. A cell's framework is the bonds of the cations on Ti's sites, up to 1.3 times each one's mean length. The cell counts as its phase while it keeps most of the ideal framework's bonds, gains few others, and keeps roughly its shape, so it may be tilted, distorted, or rebuilt around a dopant.", "known_errors": ["Against measurements, where the first method is judged by marks that were set beforehand. In these checks alone, a cell with any polar distortion counts as having a 1/ε of 0, since none of the measured crystals is ferroelectric.", "1/ε of rutile, anatase, SnO₂ and GeO₂ at room temperature, in r²SCAN+rVV10, PBEsol and the LDA: 7 values are off by a mean 27%, 31% and 21%, or with signs −23%, −31% and −19% (mark 20%). That misses.", "1/ε of rutile, titanates and BaZrO₃ under 50 K, in r²SCAN+rVV10, PBEsol and the LDA: 6 values are off by a mean 32%, 49% and 31%, or with signs −27%, −49% and −2.7% (mark 20%). That misses.", "1/ε between undoped oxides or their axes, in r²SCAN+rVV10, PBEsol and the LDA: 20 changes are off by 23%, 24% and 26% of their mean size (mark 50%); the sign is right in 20, 20 and 20 of 20 (mark 80%). That passes. Scored again afterwards, with each polar cell's own permittivity: 20 changes are off by 24%, 26% and 26% of their mean size; the sign is right in 20, 19 and 20 of 20.", "1/ε with doping or alloying, in rutile, perovskites and MgO, where Al in rutile has only a sign, in r²SCAN+rVV10, PBEsol and the LDA: 7 changes are off by 132%, 122% and 136% of their mean size (mark 50%); the sign is right in 8, 5 and 7 of 10 (mark 80%). That misses. Scored again afterwards, with each polar cell's own permittivity: 7 changes are off by 62%, 72% and 63% of their mean size; the sign is right in 8, 6 and 7 of 10.", "SrTiO₃'s permittivity between ±1 MV/cm at room temperature, from a fit that is probably extrapolated, and which of two directions in rutile a field lowers more, in r²SCAN+rVV10, PBEsol and the LDA: 1 value is off by 39%, 54% and 17%, or with signs 39%, 54% and 17% (mark 30%); the sign is right in 1, 1 and 1 of 1 (mark 100%). That misses.", "Undoped oxides' soft modes at room temperature, in r²SCAN+rVV10, PBEsol and the LDA: 11 values are off by a mean 17%, 27% and 15%, or with signs −14%, −27% and −9% (mark 15%). That misses.", "Undoped oxides' lattice constants at room temperature, in r²SCAN+rVV10, PBEsol and the LDA: 12 values are off by a mean 0.2%, 0.3% and 1.2%, or with signs −0.2%, −0.3% and −1.2% (mark 0.5%). That passes.", "Undoped oxides' optical permittivity, which for the first method is PBEsol's on its structure, in r²SCAN+rVV10, PBEsol and the LDA: 7 values are off by a mean 15%, 16% and 15%, or with signs 15%, 16% and 15% (mark 10%). That misses.", "Undoped oxides' gaps, mostly optical ones, in HSE06, the dielectric-dependent hybrid, r²SCAN+rVV10, PBEsol and the LDA: 18 values are off by a mean 8%, 6%, 29%, 42% and 40%, or with signs −2.6%, 3.0%, −29%, −42% and −40% (mark 10%); 11 changes are off by 38%, 20%, 38%, 48% and 43% of their mean size (mark 50%); the sign is right in 10, 11, 10, 9 and 10 of 11 (mark 80%). That passes.", "A ferroelectric cell's permittivity is that of one frozen domain. So a dopant or strain that makes it more polar can lower it here, and yet raise it at room temperature, by bringing the Curie point nearer. No such permittivity has a check against measurements.", "A finer k-mesh moved a soft mode's force constant by up to 0.1 eV/Å² in rutile, anatase and SrTiO₃, which is about 3% of a permittivity of 100, and 30% of one of 1,000. Equivalent axes can differ by as much. Four cases were repeated whole on finer meshes, which moved their gaps by under 1%.", "In the first 63 repeats in Quantum ESPRESSO, with other potentials, PBEsol's 1/ε differed by a median 3%. Soft crystals differed more: KTaO₃'s permittivity was about 330 here and 2,500 there, and BaO's 109 and 75.", "A doped cell is one arrangement, and not an average over them. So the arrangement, and the cell's shape, can decide the sign of a change, and of a trend with the share.", "The learned potential slightly favours polar forms. Of the first 135 cells that were searched again from another seed, two ended lower, by 1 and 4 meV per formula unit. "], "doubts": ["Some of these results are doubtful; see the notes after them."], "principal_static_permittivities": {"r²SCAN+rVV10": [24.0, 57.4, 124], "LDA": [23.9, 66.2, 91.5]}, "optical_permittivity_along_a_b_c": {"LDA": [6.39, 6.25, 5.84]}, "its_share_of_the_ions'_permittivity": {"r²SCAN+rVV10": [0.21, 0.28, 0.16], "LDA": [0.21, 0.13, 0.12]}, "gap_eV": {"r²SCAN+rVV10": 2.37, "LDA": 1.95, "HSE06": 3.52, "dielectric-dependent hybrid": 3.47}, "dielectric-dependent_hybrid's_share_of_exact_exchange": 0.164, "space_group": {"r²SCAN+rVV10": "Cm, whose arrangement is itself polar", "PBEsol": "Cm, whose arrangement is itself polar", "LDA": "Cm, whose arrangement is itself polar"}, "a_b_c_A": {"r²SCAN+rVV10": [3.822, 3.851, 9.659], "LDA": [3.78, 3.817, 9.621]}, "angles_deg": {"r²SCAN+rVV10": [90.0, 89.8, 90.0], "LDA": [90.0, 89.9, 90.0]}, "volume_per_formula_unit_A3": {"r²SCAN+rVV10": 35.54, "LDA": 34.7}, "polarisation_of_the_ions'_shifts_by_formal_charges_uC_per_cm2": {"r²SCAN+rVV10": 4.7, "LDA": 4.5}, "what_explains_them_in_r²SCAN+rVV10": {"by_element": {"Ti": {"shortest_bond_A": 1.841, "coordination": 5.8, "largest_shift_A": 0.13}, "In": {"shortest_bond_A": 2.067, "coordination": 5.9, "largest_shift_A": 0.0}, "O": {"largest_shift_A": 0.22}, "Li": {"shortest_bond_A": 1.916, "coordination": 4.5, "largest_shift_A": 0.47}}, "framework's_bonds": {"ideal": 48, "lost": 0, "new": 0}, "valence_edge": {"elements'_shares": {"O": 0.95}}, "conduction_edge": {"elements'_shares": {"Ti": 0.97}}}, "changes": {"from": "anatase TiO₂, stress-free", "the permittivity between fields of ±1 MV/cm along the most polarisable axis": {"r²SCAN+rVV10": 32.8, "LDA": 25.4, "methods_agree_on_the_sign": "yes"}, "the gap, in eV": {"r²SCAN+rVV10": -0.18, "LDA": -0.16, "HSE06": -0.17, "dielectric-dependent hybrid": -0.03, "methods_agree_on_the_sign": "yes"}}, "r²SCAN+rVV10_structure": {"cell_A": [[3.822, 3.851, 0.007], [3.822, -3.851, 0.007], [-0.016, 0.0, -9.659]], "fractional_positions": {"Ti": "0.9876 0.4876 0.4945; 0.4880 0.9880 0.4886; 0.2520 0.2630 0.2544; 0.9985 0.0050 0.0033; 0.7479 0.2479 0.7429; 0.7630 0.7520 0.2544; 0.5050 0.4985 0.0033", "In": "0.2501 0.7501 0.7476", "O": "0.9979 0.4979 0.2860; 0.9884 0.4884 0.6930; 0.9869 0.0171 0.8042; 0.5022 0.0022 0.2778; 0.2514 0.2512 0.0437; 0.2504 0.2505 0.4511; 0.5116 0.0116 0.6904; 0.0026 0.0012 0.2099; 0.2507 0.7507 0.5202; 0.2642 0.7642 0.9747; 0.5171 0.4869 0.8042; 0.7492 0.2492 0.5306; 0.7512 0.7514 0.0437; 0.7505 0.7504 0.4511; 0.7342 0.2342 0.9738; 0.5012 0.5026 0.2099", "Li": "0.4981 0.9981 0.0466"}}, "notes_on_the_results": {"doubts": ["In PBEsol a vibration that carries a dipole is so soft that the static permittivity along b (the most polarisable axis in PBEsol) is uncertain by more than 20%.", "The functionals differ more than twofold on the static permittivity along b (the most polarisable axis in PBEsol).", "In r²SCAN+rVV10 and PBEsol the cell is polar, so its permittivity may be a frozen ferroelectric's, and far from that at room temperature."]}, "run_times": ["a search with the learned potential PET-MAD (25 atoms): 149 s on 16 vCPUs (Intel Xeon).", "PBEsol relaxation in VASP, 4 runs (25 atoms): 171 to 246 s each on 16 vCPUs (AMD EPYC, Intel Xeon).", "PBEsol forces on displaced atoms in VASP, 4 runs (25 atoms): 964 to 1,479 s each on 16 vCPUs (AMD EPYC).", "r²SCAN+rVV10 relaxation in VASP (25 atoms): 969 s on 16 vCPUs (AMD EPYC).", "PBEsol permittivity and Born charges by perturbation theory in VASP, 2 runs (25 atoms): 934 to 2,153 s each on 16 vCPUs (AMD EPYC, Intel Xeon).", "r²SCAN+rVV10 forces on displaced atoms in VASP, 3 runs (25 atoms): 821 to 1,285 s each on 16 vCPUs (AMD EPYC, Intel Xeon).", "r²SCAN+rVV10 relaxation under constant forces in VASP, 2 runs (25 atoms): 600 to 1,332 s each on 16 vCPUs (AMD EPYC).", "r²SCAN+rVV10 levels on a fine mesh in VASP (25 atoms): 543 s on 16 vCPUs (AMD EPYC).", "PBEsol relaxation under constant forces in VASP (25 atoms): 368 s on 16 vCPUs (AMD EPYC).", "PBEsol levels on a fine mesh in VASP, 2 runs (25 atoms): 249 to 386 s each on 16 vCPUs (AMD EPYC, Intel Xeon).", "LDA relaxation in VASP (25 atoms): 249 s on 16 vCPUs (AMD EPYC).", "LDA forces on displaced atoms in VASP, 2 runs (25 atoms): 207 to 874 s each on 16 vCPUs (AMD EPYC).", "LDA permittivity and Born charges by perturbation theory in VASP (25 atoms): 717 s on 16 vCPUs (Intel Xeon).", "LDA relaxation under constant forces in VASP (25 atoms): 281 s on 16 vCPUs (AMD EPYC).", "LDA levels on a fine mesh in VASP (25 atoms): 202 s on 16 vCPUs (AMD EPYC).", "HSE06 single point in VASP (25 atoms): 826 s on 32 vCPUs (AMD EPYC).", "dielectric-dependent hybrid single point in VASP (25 atoms): 760 s on 32 vCPUs (AMD EPYC)."]}